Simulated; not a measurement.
{"formula": "Y2TeO6", "space_group": "P2_1/c", "property": "phonon spectrum", "method": {"name": "harmonic phonons by finite displacements in r²SCAN", "program": "The DFT code for the forces and phonopy 4.13 for the interpolation, with our own scripts for the force constants and sums", "known_error": "In our tests of r²SCAN on insulators without moments, the highest optical frequency at Γ, without any longitudinal shift, was typically 1.3% from the measured one (91 crystals) and the entropy at 298 K 1.2% (62), with nine in ten within about 6 and 4%, but one soft polar mode was 30% too low."}, "notes": ["The force constants are from frozen waves at 8 distinct wavevectors, on a superlattice that is at least 10 Å across.", "The LO–TO splitting is from Born charges and ε∞ found by perturbation theory with r²SCAN.", "The optical frequencies at Γ are without the shift of the longitudinal modes.", "The sums over the modes are given whether or not the crystal survives to each temperature, and leave out anharmonicity and thermal expansion.", "An instability between the calculated wavevectors could be missed, as could a weak one to a uniform strain.", "The Debye temperature is that of a Debye spectrum with the same mean frequency, and can lie far from the usual one, which rests on the sound waves.", "The dispersion's lines are in the reciprocal axes of the conventional cell, and run from Γ up to the wave that doubles the primitive cell. A point with * is interpolated, which is least sure for the lowest branches, and can make a real mode imaginary. At ζ = 0 the longitudinal modes have their shift for that direction.", "Wavevectors q are in the reciprocal axes of the conventional cell.", "The values leave out spin–orbit coupling.", "The remaining notes are on the crystal's structure and ground state.", "The gap in r²SCAN is typically 20 to 30% too narrow, by our tests."], "structure": {"cell": {"a": 5.454, "b": 5.719, "c": 9.255, "beta": 119.73}, "sites": [["Y", "4e", 0.3061, 0.0703, 0.7651], ["Te", "2a", 0, 0, 0], ["O", "4e", 0.0414, 0.1002, 0.2071], ["O", "4e", 0.2566, 0.7402, 0.1083], ["O", "4e", 0.3293, 0.1784, 0.0471]], "relaxed_in": "r²SCAN", "starting_structure": "a calculated one from the Alexandria database"}, "values": {"has_imaginary_modes": false, "highest_frequency_cm-1": 745, "optical_frequencies_at_gamma_cm-1": [87, 99, 110, 112, 120, 141, 158, 173, 174, 175, 212, 217, 222, 225, 236, 236, 238, 271, 272, 277, 286, 305, 305, 306, 336, 371, 386, 388, 395, 407, 417, 420, 460, 466, 467, 498, 506, 540, 556, 578, 617, 622, 624, 632, 637, 659, 669, 672, 712, 716, 720], "highest_longitudinal_frequency_at_gamma_cm-1": 745, "frequencies_at_zone_boundary_cm-1": {"q = (0, 0, 1/2)": [53, 53, 66, 66, 91, 91, 125, 125, 147, 147, 178, 178, 201, 201, 221, 221, 230, 230, 244, 244, 268, 268, 286, 286, 302, 302, 322, 322, 383, 383, 404, 404, 414, 414, 463, 463, 480, 480, 501, 501, 550, 550, 596, 596, 620, 620, 643, 643, 664, 664, 713, 713, 734, 734], "q = (0, 1/2, 1/2)": [69, 69, 77, 77, 108, 108, 149, 149, 174, 174, 176, 176, 186, 186, 192, 192, 223, 223, 231, 231, 277, 277, 287, 287, 295, 295, 326, 326, 396, 396, 399, 399, 411, 411, 428, 428, 458, 458, 537, 537, 544, 544, 615, 615, 636, 636, 655, 655, 663, 663, 708, 708, 721, 721], "q = (1/2, 0, 0)": [73, 74, 101, 102, 113, 124, 126, 135, 146, 149, 159, 183, 184, 195, 200, 218, 219, 220, 238, 239, 240, 249, 282, 287, 308, 310, 325, 346, 369, 369, 391, 406, 407, 410, 430, 453, 462, 501, 511, 522, 554, 567, 598, 603, 622, 637, 638, 657, 665, 669, 704, 716, 717, 727], "q = (0, 1/2, 0)": [77, 77, 89, 89, 112, 112, 141, 141, 154, 154, 176, 176, 179, 179, 196, 196, 226, 226, 235, 235, 278, 278, 293, 293, 302, 302, 324, 324, 388, 388, 405, 405, 418, 418, 421, 421, 458, 458, 526, 526, 556, 556, 613, 613, 627, 627, 662, 662, 677, 677, 698, 698, 724, 724], "q = (1/2, 0, 1/2)": [86, 86, 89, 89, 114, 114, 125, 125, 149, 149, 176, 176, 184, 184, 198, 198, 225, 225, 238, 238, 262, 262, 284, 284, 312, 312, 330, 330, 369, 369, 399, 399, 411, 411, 432, 432, 489, 489, 509, 509, 566, 566, 607, 607, 618, 618, 646, 646, 684, 684, 707, 707, 717, 717], "q = (1/2, 1/2, 1/2)": [90, 90, 95, 95, 114, 114, 129, 129, 138, 138, 167, 167, 173, 173, 206, 206, 225, 225, 241, 241, 266, 266, 294, 294, 303, 303, 330, 330, 389, 389, 395, 395, 424, 424, 445, 445, 454, 454, 526, 526, 550, 550, 625, 625, 632, 632, 649, 649, 666, 666, 705, 705, 718, 718], "q = (1/2, 1/2, 0)": [91, 91, 108, 108, 109, 109, 121, 121, 144, 144, 164, 164, 178, 178, 210, 210, 218, 218, 243, 243, 264, 264, 290, 290, 306, 306, 332, 332, 388, 388, 401, 401, 418, 418, 438, 438, 463, 463, 531, 531, 542, 542, 619, 619, 628, 628, 657, 657, 682, 682, 690, 690, 719, 719]}, "dispersion_cm-1": {"(ζ, 0, 0)": {"ζ = 0": [0, 0, 0, 87, 99, 110, 112, 120, 141, 158, 173, 174, 175, 212, 217, 222, 227, 236, 238, 262, 271, 272, 277, 286, 305, 306, 311, 337, 371, 389, 392, 399, 407, 420, 460, 466, 467, 498, 505, 505, 556, 573, 578, 617, 622, 624, 632, 642, 669, 669, 712, 716, 720, 738], "ζ = 1/4*": [59, 60, 87, 91, 94, 114, 123, 124, 135, 159, 170, 179, 187, 194, 196, 214, 219, 232, 244, 254, 257, 265, 285, 287, 300, 310, 320, 342, 373, 383, 389, 403, 406, 422, 432, 445, 482, 498, 502, 517, 556, 569, 588, 610, 623, 631, 637, 643, 670, 674, 707, 714, 719, 733], "ζ = 1/2": [73, 74, 101, 102, 113, 124, 126, 135, 146, 149, 159, 183, 184, 195, 200, 218, 219, 220, 238, 239, 240, 249, 282, 287, 308, 310, 325, 346, 369, 369, 391, 406, 407, 410, 430, 453, 462, 501, 511, 522, 554, 567, 598, 603, 622, 637, 638, 657, 665, 669, 704, 716, 717, 727]}, "(0, ζ, 0)": {"ζ = 0": [0, 0, 0, 87, 103, 110, 112, 121, 141, 158, 173, 174, 175, 217, 222, 225, 233, 236, 238, 245, 271, 272, 286, 288, 305, 305, 306, 336, 384, 386, 389, 395, 417, 420, 420, 460, 466, 469, 506, 540, 556, 559, 578, 617, 624, 632, 637, 659, 664, 672, 712, 712, 720, 744], "ζ = 1/4*": [42, 50, 84, 97, 98, 114, 124, 124, 132, 165, 171, 176, 179, 205, 208, 209, 230, 231, 238, 239, 275, 278, 286, 296, 300, 306, 310, 334, 386, 390, 395, 398, 415, 419, 421, 445, 459, 465, 518, 532, 557, 557, 592, 619, 625, 637, 644, 661, 663, 678, 702, 712, 720, 736], "ζ = 1/2": [77, 77, 89, 89, 112, 112, 141, 141, 154, 154, 176, 176, 179, 179, 196, 196, 226, 226, 235, 235, 278, 278, 293, 293, 302, 302, 324, 324, 388, 388, 405, 405, 418, 418, 421, 421, 458, 458, 526, 526, 556, 556, 613, 613, 627, 627, 662, 662, 677, 677, 698, 698, 724, 724]}, "(0, 0, ζ)": {"ζ = 0": [0, 0, 0, 87, 99, 110, 117, 120, 141, 158, 174, 175, 208, 212, 217, 222, 227, 236, 238, 250, 271, 272, 277, 286, 305, 305, 306, 338, 371, 389, 395, 407, 417, 420, 460, 466, 467, 488, 498, 506, 544, 556, 578, 617, 622, 624, 632, 647, 659, 669, 712, 716, 720, 745], "ζ = 1/4*": [29, 32, 44, 79, 94, 104, 123, 125, 146, 147, 174, 182, 202, 206, 221, 221, 227, 233, 241, 248, 268, 270, 282, 286, 301, 305, 313, 332, 375, 390, 395, 408, 416, 417, 461, 466, 471, 486, 499, 504, 546, 554, 583, 611, 617, 624, 637, 646, 660, 667, 712, 715, 725, 742], "ζ = 1/2": [53, 53, 66, 66, 91, 91, 125, 125, 147, 147, 178, 178, 201, 201, 221, 221, 230, 230, 244, 244, 268, 268, 286, 286, 302, 302, 322, 322, 383, 383, 404, 404, 414, 414, 463, 463, 480, 480, 501, 501, 550, 550, 596, 596, 620, 620, 643, 643, 664, 664, 713, 713, 734, 734]}}, "density_of_states": {"bin_width_cm-1": 40, "percent_of_modes": [0, 3, 8, 7, 8, 7, 7, 8, 3, 6, 8, 5, 2, 5, 1, 7, 6, 6, 2]}, "mean_frequency_cm-1": 368, "mean_frequency_by_element_cm-1": {"Y": 185, "Te": 264, "O": 446}, "debye_temperature_of_the_mean_frequency_K": 706, "widest_gap_cm-1": 22, "branch_groups": [{"branches": 28, "range_cm-1": [0, 346], "kinetic_energy_percent": {"O": 44, "Y": 41, "Te": 15}}, {"branches": 26, "range_cm-1": [368, 745], "kinetic_energy_percent": {"O": 91}}], "zero_point_energy_meV_per_atom": 68.4, "vibrational_free_energy_meV_per_atom": {"50 K": 68, "100 K": 67, "200 K": 58, "298 K": 42, "600 K": -43, "1000 K": -210}, "vibrational_entropy_J_per_K_mol_atoms": {"50 K": 1.2, "100 K": 4.6, "200 K": 12.3, "298 K": 19.0, "600 K": 33.8, "1000 K": 45.9}, "isochoric_heat_capacity_J_per_K_mol_atoms": {"50 K": 2.8, "100 K": 7.6, "200 K": 14.8, "298 K": 18.8, "600 K": 23.0, "1000 K": 24.2}, "isochoric_specific_heat_at_298_K_J_per_g_K": 0.421, "mean_on_site_force_constant_N_per_m": {"Y": 224, "Te": 802, "O": 219}, "rms_displacement_along_one_axis_at_298_K_Å": {"Y": 0.072, "Te": 0.062, "O": 0.086}, "rms_displacement_along_one_axis_at_0_K_Å": {"Y": 0.036, "Te": 0.029, "O": 0.056}, "rms_displacement_by_axis_at_298_K_Å": {"Y": {"a": 0.068, "b": 0.066, "c": 0.082}, "Te": {"a": 0.059, "b": 0.062, "c": 0.065}, "O": {"a": 0.084, "b": 0.082, "c": 0.092}}}, "ground_state": {"method": "r²SCAN", "program": "dft", "energy_above_hull_meV_per_atom": 67, "magnetic_order": "none"}, "notes_on_the_results": {"notes": ["The zone's boundary is listed only where a wave doubles the cell. The softest mode there has 49% of its kinetic energy on Y, 28% on Te and 22% on O.", "The remaining notes are on the crystal's structure and ground state.", "The crystal lies 67 meV per atom above another structure of this formula, a measured one (COD 2213598) in space group P2_12_12_1."]}, "run_times": {"this_property": ["r²SCAN single point, 31 runs (18 atoms, 48 k-points): 33 to 43 s each on 4 vCPUs (Intel Xeon), summing to 19 min.", "r²SCAN single point, 101 runs (36 atoms, 24 k-points): 7 to 38 s each on 16 vCPUs, summing to 25 min.", "r²SCAN DFPT permittivity and Born charges with their ground state (18 atoms, 36 k-points, further k-points of its own for the field's response): 16 s on 16 vCPUs (Intel Xeon).", "phonopy, phonon spectrum and thermal properties from given force constants (18 atoms): 7 s on 4 vCPUs (AMD EPYC).", "phonopy, phonon density of states from given force constants (18 atoms): 4 s on 4 vCPUs (AMD EPYC).", "phonopy, phonon dispersion from given force constants (18 atoms): 3 s on 4 vCPUs (AMD EPYC).", "Together these used 7.9 vCPU-hours."]}}